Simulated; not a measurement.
{"formula": "Li8As2Po", "space_group": "Immm", "property": "spin–orbit splittings at the band edges", "method": {"name": "r²SCAN with spin–orbit coupling", "program": "dft", "known_error": "In our tests on 11 semiconductors with no atom heavier than tellurium, r²SCAN's split-off energies were typically 5% under the measured ones (in Carrier and Wei, arXiv:cond-mat/0403409), while its gaps are usually too narrow, and its spin splittings have had only one test against measurement (Sakano et al., arXiv:1205.3005)."}, "notes": ["The bands, and so the gap, were made self-consistent with spin–orbit coupling, with no atom moved.", "The crystal has an inversion, which with time reversal keeps every level twofold, so no band's spins are split.", "Coordinates of k are in the reciprocal axes of the conventional cell.", "The remaining notes are on the crystal's structure and ground state.", "Nearly all the compounds of Po from which the hull is built are copies of like elements' compounds, so a missing competing phase is likelier than usual.", "Without spin–orbit coupling, the gap in r²SCAN of a compound of Pb, Bi or Po can be far wider than the real one, as it is in PbTe and Bi₂Te₃.", "With spin–orbit coupling a gap in r²SCAN is usually too narrow, so it needn't be nearer the real one than the gap without."], "structure": {"cell": {"a": 4.358, "b": 6.475, "c": 13.299}, "sites": [["Li", "4g", 0, 0.3038, 0], ["Li", "4i", 0, 0, 0.172], ["Li", "8l", 0, 0.2217, 0.3323], ["As", "4j", 0.5, 0, 0.3214], ["Po", "2b", 0, 0.5, 0.5]], "relaxed_in": "r²SCAN", "starting_structure": "a guess, made by putting other elements into another crystal's structure, with its cell estimated from like compounds, by learned potentials and a fit to DFT's volumes"}, "values": {"r²SCAN_gap_without_the_coupling_eV": 1.54, "r²SCAN_gap_with_the_coupling_eV": 1.36, "valence_top_at": "Γ", "conduction_bottom_at": "zone-boundary point k = (0.5, 0, 0.5)", "valence_spin_splitting_meV": 0, "valence_spin_splitting_coefficient_α_eV_Å": 0, "conduction_spin_splitting_meV": 0, "conduction_spin_splitting_coefficient_α_eV_Å": 0}, "ground_state": {"method": "r²SCAN", "program": "dft", "energy_above_hull_meV_per_atom": 36, "magnetic_order": "none"}, "notes_on_the_results": {"notes": ["Without the coupling, the valence edge at Γ has three levels within 203 meV. With it, the second pair of levels there lies 94 meV lower than the first, and the third 600 meV lower. The closest fit to one threefold level has a split-off energy of 531 meV. That doesn't count as a value, since without the coupling another level lies 1.19 eV lower, and the coupling here may be strong enough to mingle the two.", "Without the coupling, the conduction edge isn't a threefold level that lies clear of the other bands, so it gets no split-off energy."]}, "run_times": {"this_property": ["r²SCAN+SOC single point with band energies (11 atoms, 48 k-points, with a search for the band edges over many further k-points): 91 s on 16 vCPUs (Intel Xeon)."]}}